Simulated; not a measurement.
{"formula": "HfPd2Cu", "space_group": "P4/mmm", "property": "relaxed structure and formation energy", "method": {"name": "r²SCAN", "program": "dft", "known_error": "On alloys and other crystals with few anions or none in our tests, it missed measured formation enthalpies by 0.05 eV per atom and volumes by 1.5% on average. Its competing phases and elements may have used any of our builds. Put on one zero, their energies agreed within 0.13 meV per atom in nine of ten, but about one magnetic run in fifty ended in another state."}, "notes": ["A learned potential took the relaxation's first steps, and DFT finished it. No distortion of lower symmetry was looked for, except any that an order of spins or orbitals brings, so the crystal may be unstable against one.", "The values with spin–orbit coupling rest on a further run, with no atom moved. All the others leave it out.", "The hull is built from a list of measured and predicted phases of these elements, in the same method. Most of those were relaxed by a learned potential and then loosely by DFT, which in a few left the potential's cell as it was.", "In our tests the cohesive energies of 22 transition metals missed by 0.4 eV per atom on average, and a compound carries its elements' errors in proportion.", "The states at the Fermi level are averaged over about 0.1 eV.", "The formation energy is relative to hcp Hf, fcc Pd (ferromagnetic in r²SCAN, unlike the real metal; the moments lower that metal by about 10 meV per Pd atom) and fcc Cu."], "structure": {"cell": {"a": 3.345, "c": 5.587}, "sites": [["Hf", "1a", 0, 0, 0], ["Pd", "2h", 0.5, 0.5, 0.2613], ["Cu", "1b", 0, 0, 0.5]], "relaxed_in": "r²SCAN", "before_relaxation": {"source": "a calculated one from the Alexandria database", "space_group": "P4/mmm", "cell": {"a": 3.381, "c": 5.611}, "sites": [["Hf", "1a", 0, 0, 0], ["Pd", "2h", 0.5, 0.5, 0.2589], ["Cu", "1b", 0, 0, 0.5]]}}, "values": {"formation_energy_eV_per_atom": -0.573, "energy_above_hull_meV_per_atom": 90, "cohesive_energy_eV_per_atom": 5.19, "band_gap_eV": 0.0, "states_at_fermi_level_per_eV_per_atom": 0.28, "unenhanced_sommerfeld_coefficient_mJ_per_K2_per_mol_of_atoms": 0.67, "density_g_per_cm3": 12.08, "volume_Å3_per_atom": 15.63, "magnetic_order": "none", "formation_energy_with_spin_orbit_eV_per_atom": -0.574, "band_gap_with_spin_orbit_eV": 0.0, "states_at_fermi_level_with_spin_orbit_per_eV_per_atom": 0.28, "dimensions_of_bonding": 3, "is_polar": false, "nearest_neighbours_Å": {"Pd–Pd": 2.67, "Pd–Cu": 2.72, "Hf–Pd": 2.78}, "neighbours": {"Hf": "8 Pd at 2.78 Å, 2 Cu at 2.79 Å and 4 Hf at 3.34 Å", "Pd": "2 Pd at 2.67 and 2.92 Å, 4 Cu at 2.72 Å and 4 Hf at 2.78 Å", "Cu": "8 Pd at 2.72 Å and 2 Hf at 2.79 Å"}, "shortest_distances_of_other_pairs_Å": {"Cu–Cu": 3.34}, "lowest_mixture_of_other_formulas": [{"formula": "HfPd3", "space_group": "P6_3/mmc", "share_of_atoms": 0.4, "formation_energy_eV_per_atom": -0.881, "structure_is_from": "the Materials Project"}, {"formula": "Hf2Pd3Cu", "space_group": "P4mm", "share_of_atoms": 0.3, "formation_energy_eV_per_atom": -0.7, "structure_is_from": "OQMD"}, {"formula": "HfPdCu4", "space_group": "F-43m", "share_of_atoms": 0.3, "formation_energy_eV_per_atom": -0.333, "structure_is_from": "OQMD"}], "energy_above_that_mixture_meV_per_atom": 90}, "notes_on_the_results": {"notes": ["Another structure of this formula, one from OQMD in space group I4/mmm, lies 69 meV per atom below the crystal. That structure has a formation energy of −0.642 eV per atom and 15.3 Å³ per atom, and is listed with 4 atoms in its primitive cell. On its own mesh of k-points, that structure's gap is zero in r²SCAN.", "No lower state came from starting with parallel spins."]}, "run_times": {"relaxation_and_ground_state": ["The learned potential PET-MAD, first guess at the structure, which DFT may not use (4 atoms): 13 s on 4 vCPUs (Intel Xeon).", "r²SCAN single point, 4 runs (4 atoms): from 5 s (128 k-points, spin-polarised) to 19 s (512 k-points, spin-polarised, light settings) on 4 vCPUs (Intel Xeon), summing to 47 s.", "r²SCAN relaxation (4 atoms, 576 k-points, 5 steps): 9 s on 4 vCPUs (Intel Xeon).", "r²SCAN relaxation (4 atoms, 3,200 k-points, 7 steps): 31 s on 16 vCPUs (Intel Xeon).", "r²SCAN single point with band energies (4 atoms, 720 k-points, bands at 292 k-points): 18 s on 4 vCPUs (Intel Xeon).", "r²SCAN single point with density of states (4 atoms, 2,744 k-points): 43 s on 4 vCPUs (Intel Xeon).", "r²SCAN+SOC single point with density of states (4 atoms, 2,744 k-points): 18 s on 16 vCPUs (AMD EPYC).", "Together these used 22 vCPU-minutes."]}}